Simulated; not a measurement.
{"formula": "Mg4Pd2Ga5", "space_group": "P2/m", "property": "optical response and colour of a metal", "method": {"name": "r²SCAN", "program": "dft", "known_error": "In our tests on 21 metals, its reflectance near 633 nm missed the measured one by 4 percentage points in the median, but by 19 to 28 in copper, TiN and AuAl₂, and in an earlier test by 38 in VN."}, "notes": ["The spectrum is that of independent particles, without local fields or spin–orbit coupling. The free electrons' damping isn't calculated, but taken as 0.1 eV. The transitions between bands are smeared by 0.1 eV, and their lifetimes, which would smooth peaks and dips, are left out.", "A reflectance is a flat surface's at normal incidence, and the colour is that of its mirror reflection in daylight. They and ε are means over polarisations. The film is free-standing and has that mean ε, and the sunlight is AM1.5G. The sphere is far smaller than the wavelength, and a value for a range is a mean over photon energy.", "The lowest plasmon is taken as the first energy at which ε₁ rises through zero with an ε₂ under 2, or under 5 if that zero is sharp. The strongest peak of energy loss can lie far higher. Over 8 eV ε₁ often grazes zero, so the plasmon can be many eV wide, and another zero could have counted. Its energy hasn't been tested against measurement."], "structure": {"cell": {"a": 6.838, "b": 3.08, "c": 9.159, "beta": 94.27}, "sites": [["Mg", "2m", 0.2512, 0, 0.5501], ["Mg", "2m", 0.331, 0, 0.1142], ["Pd", "2n", 0.4288, 0.5, 0.3495], ["Ga", "1b", 0, 0.5, 0], ["Ga", "2n", 0.0556, 0.5, 0.3028], ["Ga", "2n", 0.306, 0.5, 0.8334]], "relaxed_in": "r²SCAN", "starting_structure": "a calculated one from the Alexandria database"}, "values": {"unscreened_plasma_energy_of_free_electrons_eV": 5.83, "least_unscreened_plasma_energy_over_polarisations_eV": 4.95, "polarisation_of_plasmon_and_onset": "in the direction in which the crystal conducts best", "lowest_plasmon_eV": 13.12, "interband_onset_eV": null, "reflectance_percent": {"450 nm": 75, "550 nm": 75, "633 nm": 78, "650 nm": 79}, "permittivity_at_633_nm": {"ε1": -21, "ε2": 19}, "interband_ε2": {"0.5 eV": 174, "0.75 eV": 88, "1 eV": 66, "1.25 eV": 45, "1.5 eV": 30, "2 eV": 19, "3 eV": 9.3, "5 eV": 3.7}, "plasmonic_quality_−ε1/ε2_at_633_nm": 1.1, "colour_CIELAB": {"L*": 90, "a*": 1, "b*": 0, "C*": 1}, "sunlight_absorbed_by_an_opaque_piece_percent": 20, "daylight_through_a_10_nm_film_percent": 18, "width_of_hyperbolic_range_eV": 0.0, "absorption_of_a_small_sphere_in_water_um2_per_um3": {"400 to 700 nm": 11, "700 to 1350 nm": 1.9}, "mean_interband_ε2_from_800_to_2500_nm": 72}, "ground_state": {"method": "r²SCAN", "program": "dft", "energy_above_hull_meV_per_atom": 72, "magnetic_order": "none"}, "notes_on_the_results": {"notes": ["The free electrons' plasma energy is 5.83 eV (6.8 along b, 5.6 at 14° from a and 4.9 at 18° from c). The plasmon is given for light polarised in the direction in which the crystal conducts best. With the transitions between bands, the lowest plasmon lies at 13.12 eV, where that polarisation's ε₁ rises through zero and ε₂, with the free electrons' part, is 0.74.", "For light polarised in the direction in which the crystal conducts best, the ε₂ of the transitions between bands is already over 1 at 0.3 eV, the lowest energy that is looked at, so no onset is given. A clear window, in which it stays under 1 just above the plasmon, is looked for only where the plasmon lies under 5 eV.", "At 633 nm, by axis, ε is −23 + 9.9i along b, −22 + 29i at 36° from a and −18 + 19i at 40° from c. Depending on the polarisation, the reflectance runs from 74 to 85%, a contrast of 11 points.", "The absorption of a small sphere of it in water has no strong, clear peak between 0.5 and 5 eV, but rises to 123 μm² per μm³ by 5 eV. The sphere's plasmon needs ε₁ near −3.5 and a small ε₂."]}, "run_times": {"this_property": ["r²SCAN single point with independent-particle optics (11 atoms, 280 k-points, 140-point k-mesh for the optics, 140 bands, k·p interpolation between the k-points): 3.4 min on 4 vCPUs (AMD EPYC)."]}}